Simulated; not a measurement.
{"formula": "K2Sn(NH2)6", "space_group": "R-3", "property": "point defect", "of": {"defect": "O on N's site"}, "method": {"name": "HSE06 supercell at one k-point, with the atoms held where r²SCAN left them after a search in PBEsol, and corrected for its size", "program": "VASP 6.6.1, with our DFT code for the band gap and the permittivities, and pydefect 0.10.1 for the correction"}, "notes": ["Charges from +1 to −1 were calculated, in a supercell of 84 atoms whose images lie 9.9 Å apart. There, at one mean-value k-point, away from Γ, VASP relaxed twelve defect structures with PBEsol, and then, with r²SCAN, the best at each charge that the defect held. A relaxation stops, often at its first step in the second functional, once it is predicted to gain under 4 meV more in the first or 8 meV in the second, and that gain is counted. One that runs out of steps may have up to 50 meV left. The size correction (after Kumagai and Oba) uses a static permittivity of 4.7 to 5.3 by axis.", "VASP then ran HSE06 on three of the defect's structures and on the perfect cell, with the atoms held. Those are the states that were stable in r²SCAN or might become so, and the hybrid hasn't tested any other charge. The valence-band top is the perfect cell's highest level, moved by r²SCAN's step from its k-point to the true top, and the gap of 3.8 eV is HSE06's by our DFT code. These values leave out spin–orbit coupling, which hardly changes the ground state's gap.", "Only the nearest neighbours are listed, so longer bonds may be left out.", "The remaining notes are on the crystal's structure and ground state.", "The gap in r²SCAN is typically 20 to 30% too narrow, by our tests."], "caution": "Some of these results are doubtful; see the notes after them.", "values": {"host_band_gap_eV": 3.84, "stable_charges": null, "transition_levels": [{"charges": "+1/-1", "above_valence_band_eV": null, "below_conduction_band_eV": null}]}, "structure": {"cell": {"a": 6.317, "c": 20.026}, "sites": [["K", "6c", 0, 0, 0.178], ["Sn", "3a", 0, 0, 0], ["N", "18f", 0.003, 0.2795, 0.0657], ["H", "18f", 0.0421, 0.7636, 0.2957], ["H", "18f", 0.0692, 0.5534, 0.2584]], "relaxed_in": "r²SCAN", "starting_structure": "a calculated one from the Materials Project"}, "ground_state": {"method": "r²SCAN", "program": "our DFT code", "energy_above_hull_meV_per_atom": 0, "magnetic_order": "none"}, "notes_on_the_results": {"notes": ["As the Fermi level rises through the gap, the defect's charge seems to go from +1 to −1. (+1/−1) isn't settled: at a charge of 0, the study in r²SCAN, with self-interaction taken out, traps its electron, and the hybrid binds it less than that study does, and by under 0.6 eV if at all, on a structure from that study. Whatever that state's energy, the charges +1 and −1 cross 3.39 eV above the valence-band top and 0.45 eV below the conduction-band bottom, so the donor level is at least that deep. The charge of −1 may not be stable at all, since the state at a charge of 0 may lie lower.", "Counting from the valence-band top, the study from r²SCAN's energies, in the same gap, has (+1/0) at 2.59 eV. That study's energy at a charge of 0 isn't plain r²SCAN's, whose self-interaction tends to spread a carrier. The trapped electron's energy is taken from its orbital, as calculated in the same structure without that carrier. Not all of that study's levels are settled.", "At a charge of +1, it has 1 H at 0.97 Å, where N had 2 H at 1.02 Å (of which 1 H is now 3.04 Å away), and one H atom has moved 2.0 Å away from the defect's site. At a charge of −1, it has 1 H at 1.00 Å, where N had 2 H at 1.02 Å (of which 1 H is now 2.60 Å away), and lies 0.3 Å off the site, and 2 H atoms have moved 1.4 to 1.6 Å off their sites.", "With self-interaction taken out, the study in r²SCAN traps an electron 1.25 eV from the conduction-band bottom, at a charge of 0. Methods can differ by half an eV or more on such a carrier, even on one structure.", "These further numbers aren't settled. A state at a charge of 0 isn't counted, since a carrier is bound less than in r²SCAN with its self-interaction taken out. If it is counted, then by HSE06's own states, at +1, 0 and −1, the metastable (+1/0) lies 0.30 eV below the conduction-band bottom.", "No starting structure put a second electron into the first one's distortion, so a state with two may lie lower than any here, which would deepen its level or add one.", "HSE06 often makes so wide a gap too narrow, by a few tenths of an eV or, in the widest, by over 2 eV, so levels may lie further from one edge or both than is given, and one just inside the true gap may be missed."], "on_the_method": {"known_error": "Twenty donors' levels were 0.13 eV from measured ones on average, but the eight deeper than 0.1 eV were 0.3 off and the worst 1.2."}}, "run_times": {"this_property": ["Our DFT code, r²SCAN single point (21 atoms, 50 k-points): 6 s on 4 vCPUs (AMD EPYC).", "Our DFT code, HSE06 single point (21 atoms, 50 k-points): 31 s on 16 vCPUs (AMD EPYC).", "Our DFT code, r²SCAN single point with band energies (21 atoms, 98 k-points, bands at 4 k-points): 9 s on 4 vCPUs (AMD EPYC).", "Our DFT code, r²SCAN DFPT Γ-point phonons, permittivity and Born charges with their ground state (21 atoms, 81 k-points, further k-points of its own for the field's response): 32 s on 16 vCPUs (AMD EPYC).", "pydefect, finite-size charge corrections, 19 runs: 2 to 4 s each on 4 vCPUs (AMD EPYC), summing to 51 s.", "Its runs, timed or not, include those on the perfect crystal, and the semilocal search for the defect's structures."]}}